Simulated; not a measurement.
{"formula": "YSc2Cu", "space_group": "Cmcm", "property": "a calculation that gave no result", "of": {"calculation": "magnetocrystalline anisotropy", "settings": {"functional": "r2SCAN", "self-consistent": false}}, "method": {"name": "magnetocrystalline anisotropy, for the crystal as relaxed in r²SCAN", "program": "dft"}, "caution": "The crystal's structure or ground state is in some doubt; see the notes after the results.", "structure": {"cell": {"a": 4.683, "b": 11.025, "c": 7.18}, "sites": [["Y", "4c", 0, 0.0526, 0.25], ["Sc", "8f", 0, 0.345, 0.038], ["Cu", "4c", 0, 0.7942, 0.25]], "relaxed_in": "r²SCAN", "starting_structure": "a calculated one from the Alexandria database"}, "ground_state": {"method": "r²SCAN", "program": "dft", "energy_above_hull_meV_per_atom": 39, "magnetic_order": "antiferromagnetic"}, "notes_on_the_results": {"notes": ["The anisotropy is not settled, since the spins' response to spin–orbit coupling could not be solved.", "The remaining notes are on the crystal's structure and ground state.", "Only some starts reach its moments, and DFT often gives such a metal moments that the real one lacks, so this one's may not be real."]}, "run_times": {"this_calculation": ["r²SCAN single point with force-theorem magnetic anisotropy, stopped by an error, 2 runs (16 atoms, 126 k-points, spin-polarised): 1.9 to 6.9 min each on 16 vCPUs (AMD EPYC)."]}}